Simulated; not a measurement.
{"formula": "NaRhO2", "space_group": "R-3m", "property": "point defect", "of": {"defect": "interstitial O"}, "method": {"name": "HSE06 supercell at one k-point, with the atoms held where r²SCAN left them after a search in PBEsol, and corrected for its size", "program": "VASP 6.6.1, with our DFT code for the band gap and the permittivities, and pydefect 0.10.1 for the correction"}, "notes": ["Charges from 0 to −2 were calculated, in a supercell of 80 atoms whose images lie 10.3 Å apart. There, at one mean-value k-point, away from Γ, VASP relaxed eleven defect structures with PBEsol, and then, with r²SCAN, the best at each charge that the defect held. A relaxation stops, often at its first step in the second functional, once it is predicted to gain under 4 meV more in the first or 8 meV in the second, and that gain is counted. One that runs out of steps may have up to 50 meV left. The size correction (after Kumagai and Oba) uses a static permittivity of 6.0 to 11.0 by axis.", "Only its likeliest places were calculated, so a lower one may have been missed. Only the nearest neighbours are listed, so longer bonds may be left out.", "In such a compound of Rh, HSE06's gap may be too wide as well as too narrow, and the levels' depths err with it.", "The remaining notes are on the crystal's structure and ground state.", "In our tests on compounds of Rh, Ir, Pd, Pt or Au with oxygen or a halogen, the gap in r²SCAN was typically 30 to 50% narrower than HSE06's, which may itself be too wide."], "caution": "Some of these results are doubtful; see the notes after them.", "values": {"host_band_gap_eV": 3.22, "stable_charges": [0], "further_charges_may_be_stable": true, "transition_levels": []}, "structure": {"cell": {"a": 3.116, "c": 15.318}, "sites": [["Na", "3a", 0, 0, 0], ["Rh", "3b", 0, 0, 0.5], ["O", "6c", 0, 0, 0.2337]], "relaxed_in": "r²SCAN", "starting_structure": "a measured one from the Crystallography Open Database"}, "ground_state": {"method": "r²SCAN", "program": "our DFT code", "energy_above_hull_meV_per_atom": 0, "magnetic_order": "none"}, "notes_on_the_results": {"notes": ["VASP then ran HSE06 on three of the defect's structures and on the perfect cell, with the atoms held. Those are the states that were stable in r²SCAN or might become so, and the hybrid hasn't tested any other charge. The valence-band top is the perfect cell's highest level, moved by r²SCAN's step from its k-point to the true top, and the gap of 3.2 eV is HSE06's by our DFT code.", "The defect is neutral at every Fermi level, with no level found in the gap. No positive state was found to be stable in the gap. No negative state was found to be stable in the gap (though the crossing (0/−1) lies only 0.14 eV inside the conduction band).", "Counting from the valence-band top, the study from r²SCAN's energies, in the same gap, has (0/−1) at 3.00 eV.", "At a charge of 0, it has 1 O at 1.44 Å.", "At a charge of 0, HSE06 leaves a force of 1.6 eV/Å, net of any in the perfect cell, on an atom, so that state might gain up to some tenths of an eV by relaxing.", "No run was made at a positive charge, since the search stops where PBEsol shows no level of the defect's own for more holes, so such a state isn't ruled out. Not every starting structure settled in the search for a distortion that traps a hole at a charge of −2, so a lower state at a charge of −1 may have been missed."], "on_the_method": {"known_error": "This sort of defect wasn't checked systematically, but donors' levels deeper than 0.1 eV were 0.3 eV from measured ones on average, and anion vacancies' 0.5 eV."}}, "run_times": {"this_property": ["Our DFT code, r²SCAN single point (4 atoms, 256 k-points): 4 s on 4 vCPUs (Intel Xeon).", "Our DFT code, HSE06 single point with band energies (4 atoms, 256 k-points, bands at 3 k-points): 19 s on 16 vCPUs (Intel Xeon).", "Our DFT code, r²SCAN single point with band energies (4 atoms, 500 k-points, bands at 4 k-points): 5 s on 4 vCPUs (Intel Xeon).", "Our DFT code, r²SCAN DFPT Γ-point phonons, permittivity and Born charges with their ground state (4 atoms, 432 k-points, further k-points of its own for the field's response): 22 s on 4 vCPUs (AMD EPYC).", "pydefect, finite-size charge corrections, 10 runs: 2 to 3 s each on 4 vCPUs, summing to 26 s.", "Its runs, timed or not, include those on the perfect crystal, and the semilocal search for the defect's structures."]}}